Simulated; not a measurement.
{"defect": "interstitial H", "place": "0.4 Å into the monolayer WSe₂ from interface 1, monolayer WSe₂ under amorphous Al₂O₃", "stack": "amorphous Al₂O₃ on monolayer WSe₂", "series": ["interstitial H in a stack of amorphous Al₂O₃ on monolayer WSe₂, by its depth at interface 1, monolayer WSe₂ under amorphous Al₂O₃"], "model": "The clean cell has 220 atoms and is 13.2 × 11.4 Å in the plane. It repeats 6 Å of monolayer WSe₂ and 13 Å of amorphous Al₂O₃, with no vacuum. The periodic stack alternates unstrained monolayer WSe₂ with amorphous Al₂O₃, whose outermost O atoms are 11 Å apart, across van der Waals gaps. The oxide's faces have 2.7 H atoms per nm², in six hydroxyl groups and one water molecule that is bound to Al. The oxide was melted and quenched alone, between flat walls, on the learned potential NEP89, and then annealed on the learned potential PET-MAD, while a restraint kept the film from polarising along the normal. This one was chosen from 8 that r²SCAN+rVV10 relaxed, by their energies, gaps, built-in fields and odd coordinations. r²SCAN+rVV10 aged it by keeping whichever of 126 local disturbances lowered it, and relaxed its atoms and its period. It is one model of many possible local structures.", "method": "Plane-wave PAW DFT in our DFT code, with waves that fade out about a cutoff of 510 eV and end at 561, the one k-point (¼, ¼, ¼) and 0.01 eV of Gaussian smearing. The meta-GGA r²SCAN and the screened hybrid HSE06 each relaxed all the atoms, at a fixed lattice. In this stack r²SCAN has rVV10 and HSE06 has D3(BJ), and the others have no dispersion. In the model that corrects for periodic images, the sheet has its bulk crystal's permittivities over one layer's spacing, and a further 0.6 Å of vacuum, with smoothed edges, parts it from the insulator on each side. That width was fitted to the far atoms' potentials in 58 charged states of such stacks with glasses, and in five with h-BN. The learned potential PET-MAD, which knows no charge, relaxed 78 starts near this site and proposed 26 forms. Rough neutral single points, and then the relaxed states' orbitals, suggested which charges could be stable with the Fermi level between about -1.6 and 3.0 eV on HSE06's scale below. No charge past ±4 was tried, nor past ±2 in a cell that differs from the clean one only by an O atom or an added H. r²SCAN relaxed the likeliest forms, and some that were built by rule, with the charge +1, 0 or −1. In each charge that it held, it also relaxed any new form among the lowest two that another learned potential found from those forms and 32 or more distortions. That search had two rounds, whose starts and forms are counted together, repeats included. The second had more and other distortions, and handed up to twice as many forms to r²SCAN. HSE06 relaxed the lowest of them and further starts, with the charge +1, 0 or −1. Each charge's lowest state was then solved again, in every functional, with a free spin and a search for lower electronic states. A charge counts only if it stays at the defect. Its periodic images are removed by this study's own solution of Komsa and Pasquarello's model, with a Gaussian charge and a fitted dipole between layers of calculated permittivity, lined up at the far atoms. As a check, HSE06 relaxed each state again in a cell of twice the area, without that search. A layer's band edges are calculated apart, in the same functional on a k-mesh, and lined up by the potential at its inner atoms. They are the bulk material's, and lack a thin layer's confinement, though a monolayer's are those of the lone sheet. A crystal's have r²SCAN's shift from spin–orbit coupling, which nothing else has, and a glass's lie in the tails of its bands. No energy has vibrations or temperature.", "known_errors": "Against 10 measured levels of dangling bonds at Si and SiC under SiO₂, HSE06 was 0.58 eV off on average (28% of the gap). That failed our check, as it did no better between like cases than predicting no change. On Si its +1/0 levels were on average 0.31 eV too low (28%), and its 0/−1 levels 0.13 eV too high (12%). On SiC those of a C adatom over a second-layer C, which may not be the measured centre, were 2.01 eV too high (62%). Against 46 measured levels of main-group defects in bulk crystals, placed in the middle of such stacks' channels, HSE06 gave a value for 43, and was 0.13 eV off on average (7% of the gap). That missed our marks, but beat predicting no change between like cases. Against 24 measured levels of transition metals placed likewise, HSE06 was 0.18 eV off on average (13% of the gap). That passed our check. Against 9 measured levels in insulators, which are less surely assigned, HSE06 gave a value for 7, and was 0.54 eV off on average (8% of the insulator's calculated gap), mostly too low. That missed our marks, but beat predicting no change between like cases. Against 36 measured valence offsets at insulators, HSE06 was 0.73 eV off on average (36% of their size), mostly too low. That missed our marks, but beat predicting no change between like cases. HSE06's isotropic hyperfine couplings were a median of 22% from 9 measured ones. That missed our marks, but beat predicting no change between like cases. A 4×4 k-mesh moved r²SCAN's formation energies of seven defects by up to 0.03 eV (about 1%) in a stack on Si that is 12 Å wide, and a Si vacancy's by 0.18 eV (about 5%) in one of 11 Å. The search for forms had one round unless the method says two, and it can miss a lower one, above all in a glass. After one round, a harder search put some charge over 0.1 eV lower in r²SCAN in 18 of 70 random defects, by 0.55 eV on average (19% of those formation energies) and up to 1.3. After two, a third round did so in 8 of 50 others, by 0.47 eV on average (23% of those formation energies) and up to 1.0. A state with fewer than two unpaired electrons had our DFT code's light search for lower electronic states, and its standard one lowered none of 180 such states. In 139 defects, VASP's r²SCAN levels on the same structures differed by 0.02 eV on average (0.8% of the first layer's HSE06 gap).", "notes": ["In HSE06's charge −1 the whole sheet has slid along the film, as only so small a cell allows. That is in its energy.", "In HSE06's charge −1 the atoms that have moved or rebonded reach nearly or right across the cell, so that form may need its own periodic images. ", "In charge +1 it lies 0.8 Å into the amorphous Al₂O₃ from interface 1, monolayer WSe₂ under amorphous Al₂O₃.", "At a level outside the gap of monolayer WSe₂, one of the two charges would in time give its carrier to those bands. It stays at the defect here, since this thin cell's gap is wider or its own atoms hold it."], "conventions": "Edges, levels and orbitals count from each functional's own valence edge of monolayer WSe₂, where that layer comes nearest to the defect. A formation energy has the Fermi level there, and exchanges atoms with H₂ molecules. Atoms keep their numbers in the clean stack. The near atoms' places count from the defect's centre, with z across the layers. Each is at its periodic image nearest that, so a bond may cross the cell's edge. An IAO charge is an atom's charge in our DFT code's intrinsic atomic orbitals. A distortion leaves out any shift of the whole sheet against the film.", "band_edges_eV": {"HSE06": {"monolayer WSe₂": {"valence": 0.0, "conduction": 1.75}, "amorphous Al₂O₃": {"valence": -2.42, "conduction": 3.02}}, "HISS": {"monolayer WSe₂": {"valence": 0.0, "conduction": 1.82}, "amorphous Al₂O₃": {"valence": -3.02, "conduction": 3.49}}, "TASK": {"monolayer WSe₂": {"valence": 0.0, "conduction": 1.49}, "amorphous Al₂O₃": {"valence": -1.91, "conduction": 4.21}}, "r²SCAN": {"monolayer WSe₂": {"valence": 0.0, "conduction": 1.41}, "amorphous Al₂O₃": {"valence": -1.76, "conduction": 2.53}}}, "lowest held charges as the Fermi level rises through the gap of monolayer WSe₂": {"HSE06": ["+1", "−1"], "HISS": ["+1", "−1"], "TASK": ["+1", "−1"], "r²SCAN": ["+1", "−1"]}, "charge_transition_levels": [{"charges": "+1/0", "eV": {"HSE06": 2.97, "r²SCAN": 2.65}, "against monolayer WSe₂": {"over the conduction edge": ["HSE06", "r²SCAN"]}, "in_HSE06": {"both_charges_can_be_the_lowest": false, "mass_weighted_distortion_angstrom_root_u": 6.2, "note": "The two charges differ in their bonds, so the distortion and any relaxation energy include that rebonding, which may have a barrier.", "from the edges of monolayer WSe₂, eV": {"over_valence": 2.97, "under_conduction": -1.22}, "from the edges of amorphous Al₂O₃, eV": {"over_valence": 5.39, "under_conduction": 0.05}, "at the fixed atoms of charge 0": {"vertical_level_eV": 0.27, "relaxation_energy_eV": 2.7}, "eV in a cell of twice the area": 2.95}}, {"charges": "+1/−1", "eV": {"HSE06": 1.33, "HISS": 1.41, "TASK": 1.08, "r²SCAN": 1.08}, "against monolayer WSe₂": {"in the gap": ["HSE06", "HISS", "TASK", "r²SCAN"]}, "in_HSE06": {"both_charges_can_be_the_lowest": true, "mass_weighted_distortion_angstrom_root_u": 11.1, "note": "The two charges differ in their bonds, so the distortion and any relaxation energy include that rebonding, which may have a barrier.", "from the edges of monolayer WSe₂, eV": {"over_valence": 1.33, "under_conduction": 0.41}, "from the edges of amorphous Al₂O₃, eV": {"over_valence": 3.76, "under_conduction": 1.68}}}, {"charges": "0/−1", "eV": {"HSE06": -0.3, "r²SCAN": -0.5}, "against monolayer WSe₂": {"under the valence edge": ["HSE06", "r²SCAN"]}, "in_HSE06": {"both_charges_can_be_the_lowest": false, "mass_weighted_distortion_angstrom_root_u": 10.4, "note": "The two charges differ in their bonds, so the distortion and any relaxation energy include that rebonding, which may have a barrier.", "from the edges of monolayer WSe₂, eV": {"over_valence": -0.3, "under_conduction": 2.05}, "from the edges of amorphous Al₂O₃, eV": {"over_valence": 2.12, "under_conduction": 3.31}, "at the fixed atoms of charge 0": {"vertical_level_eV": 1.59, "relaxation_energy_eV": 1.89}}}], "U = E(q+1) + E(q−1) − 2E(q), in eV, by q": {"0": {"HSE06": -3.27, "r²SCAN": -3.15}}, "charge_states": [{"charge": "+1", "formation_energy_eV": {"HSE06": -1.04, "HISS": -1.03, "r²SCAN": -0.7}, "in_HSE06": {"net_spin_moment_mu_B": 0, "atoms": [{"atom": "H221", "bonds_angstrom": {"O114": 0.969}, "iao_charge": 0.39}], "new_bonds_angstrom": {"Al69–O163": 2.2, "O114–H221": 0.97}, "largest_move_of_a_host_atom_angstrom": {"within 5 Å": 0.22, "beyond": 0.11}, "included_correction_for_periodic_images_eV": 0.13, "near_atoms_angstrom": {"Se33": [-1.12, -0.37, -1.15], "O157": [-0.48, 1.34, 1.85], "Se4": [2.2, -0.37, -1.15], "H216": [-0.39, 2.12, 1.29], "Se43": [0.53, 2.5, -1.16], "O156": [1.7, -0.84, 2.26], "Al63": [1.0, 0.69, 2.74], "W41": [0.53, -1.32, -2.79], "W42": [-1.11, 1.53, -2.81], "Al73": [-1.99, 0.88, 2.72], "Se30": [0.54, -3.25, -1.16], "O176": [-0.59, -0.35, 3.48], "O182": [2.1, 1.95, 2.24], "O128": [-2.84, -0.73, 2.24], "O147": [-0.91, -2.98, 2.13], "W12": [2.18, 1.54, -2.8], "H221": [-3.5, -3.35, 1.21], "O114": [-3.45, -3.69, 2.11]}}, "change of HSE06's formation energy in a cell of twice the area, eV": 0.02, "higher_forms_without_the_electronic_search": {"r²SCAN": [{"eV_higher": 0.67, "net_spin_moment_mu_B": 0, "new_bonds_angstrom": {"O147–H221": 0.98}, "broken_bonds_angstrom": {"Al92–O147": 2.99}}, {"eV_higher": 1.0, "net_spin_moment_mu_B": 0, "new_bonds_angstrom": {"Al88–O153": 2.2, "O157–H221": 1.0}}]}}, {"charge": "0", "formation_energy_eV": {"HSE06": 1.93, "r²SCAN": 1.95}, "in_HSE06": {"net_spin_moment_mu_B": 1, "atoms": [{"atom": "H221", "bonds_angstrom": {"Se33": 1.535}, "iao_charge": 0.02}, {"atom": "W32", "bonds_angstrom": {"Se34": 2.489, "Se22": 2.502, "Se19": 2.504, "Se21": 2.522, "Se18": 2.522, "Se33": 2.812}, "iao_charge": 0.31, "iao_charge_in_the_clean_stack": 0.32}], "new_bonds_angstrom": {"Se33–H221": 1.54}, "largest_move_of_a_host_atom_angstrom": {"within 5 Å": 0.39, "beyond": 0.62}, "hirshfeld_spins": {"W32": 0.6, "Se33": 0.11, "H221": 0.11}, "hyperfine_couplings_MHz": [{"atom": "Se33", "isotope": "Se-77", "isotropic": 928.0, "principal_values": [854.9, 952.4, 976.8]}, {"atom": "H221", "isotope": "H-1", "isotropic": 333.8, "principal_values": [331.6, 334.5, 335.2]}, {"atom": "W32", "isotope": "W-183", "isotropic": 29.6, "principal_values": [-6.2, 30.3, 64.9]}, {"atom": "W29", "isotope": "W-183", "isotropic": 0.3, "principal_values": [-2.6, 0.1, 3.3]}], "localised_orbitals": [{"eV": 0.27, "spin": "up", "filling": 1.0, "share_on_the_near_atoms": 0.3, "largest_shares": {"W32": 0.35, "H221": 0.11, "Se33": 0.1}}, {"eV": 1.59, "spin": "down", "filling": 0.0, "share_on_the_near_atoms": 0.35, "largest_shares": {"W32": 0.23, "H221": 0.11, "Se33": 0.08, "W41": 0.05}}], "included_correction_for_periodic_images_eV": 0.0, "near_atoms_angstrom": {"H221": [0.0, 0.0, 0.0], "Se33": [-1.04, -0.54, -0.99], "O157": [-0.49, 1.45, 1.88], "Se4": [2.21, -0.59, -1.14], "Se43": [0.53, 2.31, -1.13], "H216": [-0.4, 2.28, 1.41], "O156": [1.74, -0.73, 2.25], "Al63": [0.99, 0.76, 2.75], "W41": [0.52, -1.53, -2.76], "W42": [-1.12, 1.32, -2.76], "O176": [-0.63, -0.32, 3.44], "Al73": [-2.01, 0.94, 2.73], "O147": [-0.83, -2.87, 2.11], "O182": [2.08, 2.04, 2.24], "O128": [-2.87, -0.62, 2.21], "Se30": [0.52, -3.47, -1.15], "W12": [2.17, 1.34, -2.77], "W32": [-2.83, -1.58, -2.89], "Se34": [-1.13, -0.58, -4.41], "Se18": [-2.8, -3.44, -1.2], "Se21": [-4.43, -0.61, -1.2], "Se19": [-2.77, -3.48, -4.52], "Se22": [-4.45, -0.59, -4.53]}}, "change of HSE06's formation energy in a cell of twice the area, eV": 0.0, "higher_forms_without_the_electronic_search": {"r²SCAN": [{"eV_higher": 0.1, "net_spin_moment_mu_B": 1, "new_bonds_angstrom": {"Se30–H221": 1.59}}]}}, {"charge": "−1", "formation_energy_eV": {"HSE06": 1.63, "HISS": 1.79, "r²SCAN": 1.45}, "in_HSE06": {"net_spin_moment_mu_B": 0, "atoms": [{"atom": "H221", "bonds_angstrom": {"Al106": 1.569}, "iao_charge": -0.28}, {"atom": "Al49", "bonds_angstrom": {"O207": 1.774, "O192": 1.805, "O142": 1.808, "O188": 1.808}, "bond_angles_degrees": [92.6, 100.1, 101.5, 106.9, 115.2, 141.1], "iao_charge": 1.35, "iao_charge_in_the_clean_stack": 1.33}, {"atom": "O164", "bonds_angstrom": {"Al110": 1.779, "Al107": 1.802, "Al105": 1.855}, "bond_angles_degrees": [108.7, 114.4, 133.3], "iao_charge": -0.9, "iao_charge_in_the_clean_stack": -0.87}, {"atom": "Al106", "bonds_angstrom": {"H221": 1.569, "O147": 1.74, "O184": 1.825, "O156": 1.847}, "bond_angles_degrees": [88.5, 104.1, 104.3, 117.7, 120.5, 120.9], "iao_charge": 1.15, "iao_charge_in_the_clean_stack": 1.32}, {"atom": "O116", "bonds_angstrom": {"Al78": 1.704, "Al92": 1.732}, "bond_angles_degrees": [109.0], "iao_charge": -0.99, "iao_charge_in_the_clean_stack": -0.92}, {"atom": "O191", "bonds_angstrom": {"Al110": 1.781, "Al78": 1.818, "Al109": 1.873}, "bond_angles_degrees": [90.7, 110.4, 158.8], "iao_charge": -0.91, "iao_charge_in_the_clean_stack": -0.87}, {"atom": "Al110", "bonds_angstrom": {"O174": 1.779, "O164": 1.779, "O191": 1.781, "O117": 1.835}, "bond_angles_degrees": [100.9, 102.3, 105.5, 108.5, 109.9, 127.2], "iao_charge": 1.34, "iao_charge_in_the_clean_stack": 1.31}, {"atom": "O205", "bonds_angstrom": {"Al107": 1.842, "Al93": 1.994, "Al87": 2.039, "Al103": 2.26}, "bond_angles_degrees": [86.3, 99.5, 103.9, 109.2, 109.5, 139.7], "iao_charge": -0.86, "iao_charge_in_the_clean_stack": -0.86}], "new_bonds_angstrom": {"Al87–O205": 2.04, "Al98–O114": 2.09, "Al106–O156": 1.85, "Al106–H221": 1.57}, "broken_bonds_angstrom": {"Al49–O164": 2.61, "Al106–O116": 3.44, "Al106–O191": 3.16, "Al110–O205": 2.57}, "largest_move_of_a_host_atom_angstrom": {"within 5 Å": 1.38, "beyond": 1.36}, "included_correction_for_periodic_images_eV": 0.07, "near_atoms_angstrom": {"Se33": [-0.01, -0.09, -1.29], "H221": [0.01, -2.04, 0.17], "O157": [-0.85, 1.31, 1.88], "H216": [-0.81, 2.14, 1.4], "O156": [1.33, -0.98, 2.28], "Al63": [0.59, 0.64, 2.79], "Al106": [0.47, -2.47, 1.61], "O182": [1.77, 1.81, 2.26], "W42": [0.0, 1.81, -2.95], "Se43": [1.65, 2.77, -1.31], "W41": [1.64, -1.08, -2.92], "Se4": [3.31, -0.11, -1.29], "O176": [-0.99, -0.48, 3.42], "Al73": [-2.35, 0.76, 2.74], "Se30": [1.68, -3.02, -1.35], "O147": [-0.98, -3.07, 2.36], "O128": [-3.23, -0.78, 2.23], "O184": [2.05, -3.38, 1.76], "W12": [3.29, 1.81, -2.95], "O117": [2.83, -2.34, 4.26], "Al92": [-2.14, -4.66, 2.35], "O116": [-0.9, -5.63, 1.61], "Al78": [0.27, 5.41, 2.79], "O191": [1.22, -4.75, 3.67], "Al109": [2.65, -4.97, 2.48], "Al110": [1.64, -3.56, 4.93], "O174": [0.04, -3.24, 5.63], "Al93": [3.84, -1.3, 5.47], "Al103": [0.33, -2.22, 7.16], "O205": [2.56, -2.06, 6.8], "O192": [1.29, 4.78, 5.92], "Al105": [2.91, 5.23, 5.32], "O164": [2.57, -4.55, 6.08], "O142": [-1.19, -5.49, 6.48], "Al87": [3.36, -0.73, 8.13], "Al107": [3.38, -3.6, 7.38], "O207": [0.61, -4.09, 8.01], "Al49": [0.47, -5.65, 7.17], "O188": [0.66, 4.5, 8.43]}}, "higher_forms_without_the_electronic_search": {"r²SCAN": [{"eV_higher": 0.31, "net_spin_moment_mu_B": 0, "new_bonds_angstrom": {"Al106–H221": 1.57}, "broken_bonds_angstrom": {"Al106–O191": 2.8}}, {"eV_higher": 0.36, "net_spin_moment_mu_B": 0, "new_bonds_angstrom": {"Al106–H221": 1.55}, "broken_bonds_angstrom": {"Al106–O191": 2.72}}, {"eV_higher": 0.45, "net_spin_moment_mu_B": 0, "new_bonds_angstrom": {"Al106–H221": 1.56}, "broken_bonds_angstrom": {"Al106–O191": 2.74}}, {"eV_higher": 0.97, "net_spin_moment_mu_B": 0, "new_bonds_angstrom": {"Al92–H221": 1.66, "Al98–O114": 2.03}, "broken_bonds_angstrom": {"Al74–O200": 2.81}}, {"eV_higher": 1.53, "net_spin_moment_mu_B": 0, "new_bonds_angstrom": {"Se18–H221": 1.64}}, {"eV_higher": 1.57, "net_spin_moment_mu_B": 0, "new_bonds_angstrom": {"Se4–H221": 1.59}}, {"eV_higher": 1.6, "net_spin_moment_mu_B": 0, "new_bonds_angstrom": {"Se18–H221": 1.62}}, {"eV_higher": 1.64, "net_spin_moment_mu_B": 0, "new_bonds_angstrom": {"Se33–H221": 1.6}}]}}], "charges_tried_and_not_held": {"HISS": {"0": "the charge or a change of bonds went elsewhere in the stack"}, "TASK": {"0": "the charge or a change of bonds went elsewhere in the stack"}}, "agreement_of_the_functionals": {"values_of_U_of_one_sign": "1 of 1", "formation_energies_of_one_sign": "3 of 3"}, "run_times": ["r²SCAN relaxation in our DFT code (220 atoms): 133 s on 16 vCPUs (AMD EPYC).", "search of the defect's forms with the learned potential PET-MAD, 2 runs (221 atoms): 361 to 423 s each on 16 vCPUs (Intel Xeon).", "r²SCAN single point with a search for lower states in our DFT code (220 atoms): 331 s on 16 vCPUs (AMD EPYC).", "r²SCAN rough single points on the proposed forms in our DFT code, 4 runs (221 atoms): 30 to 154 s each on 16 vCPUs (AMD EPYC 9755, Intel Xeon 6975P-C).", "r²SCAN relaxation in our DFT code, 28 runs (220 to 221 atoms): 15 to 33 s each on one H100.", "relaxations with a learned potential, and not DFT, 6 runs (221 atoms): 6 to 26 s each on one shared H100.", "r²SCAN single point with a search for lower states in our DFT code, 3 runs (221 atoms): 15 to 20 s each on one H100.", "HSE06 relaxation in our DFT code, 2 runs (220 to 440 atoms): 34 to 50 s each on one H200.", "HSE06 single point with a search for lower states in our DFT code (220 atoms): 45 s on one H200.", "HSE06 relaxation in our DFT code, 6 runs (221 to 441 atoms): 18 to 138 s each on one H100.", "HSE06 single point with a search for lower states in our DFT code, 5 runs (221 atoms): 40 to 52 s each on one H100.", "HISS single point with a search for lower states in our DFT code, 4 runs (220 to 221 atoms): 62 to 72 s each on one H100.", "TASK single point with a search for lower states in our DFT code, 3 runs (221 atoms): 15 to 20 s each on one H100.", "TASK single point with a search for lower states in our DFT code (220 atoms): 304 s on 16 vCPUs (AMD EPYC)."]}